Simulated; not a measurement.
{"formula": "Ti2Co2Sn", "space_group": "Cmmm", "property": "altermagnetism and spin splitting", "method": {"name": "r²SCAN", "program": "dft", "known_error": "Its classing of a given order agreed with a second analysis for all 137 antiferromagnets in our tests, so it is as sure as the calculated order and structure."}, "notes": ["In the calculated order, spins are opposed in all of the Co–Co pairs at 2.50 Å and in none at 3.01 Å. The real crystal's pattern can be another.", "The values leave out spin–orbit coupling.", "The remaining notes are on the crystal's structure and ground state.", "r²SCAN puts the magnetic metals Cr, Fe and Co too low in energy beside many of their compounds, so one that has been made can seem unstable, most of all where that element is among its competing phases.", "r²SCAN can give a metal moments that are too large, or that the real one lacks, and can choose the wrong order."], "values": {"is_altermagnet": false, "largest_spin_moment_within_a_sphere_μB": 0.91}, "structure": {"cell": {"a": 3.911, "b": 13.155, "c": 3.011}, "sites": [["Ti", "4i", 0, 0.1534, 0], ["Co", "4j", 0, 0.3091, 0.5], ["Sn", "2c", 0.5, 0, 0.5]], "relaxed_in": "r²SCAN", "starting_structure": "a calculated one from the Alexandria database"}, "ground_state": {"method": "r²SCAN", "program": "dft", "energy_above_hull_meV_per_atom": 128, "magnetic_order": "antiferromagnetic"}, "notes_on_the_results": {"notes": ["It isn't an altermagnet, since a translation takes one spin's atoms to the other's, which makes the two spins' bands the same at every k-point. None of the orders that were searched is one.", "The remaining notes are on the crystal's structure and ground state.", "Another structure of this formula, one from Alexandria in space group P4/mbm, lies 42 meV per atom below the crystal."]}}